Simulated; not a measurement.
{"formula": "TaReSi", "space_group": "Ima2", "property": "relaxed structure and formation energy", "method": {"name": "r²SCAN", "program": "our DFT code", "known_error": "On alloys and other crystals with few anions or none in our tests, it missed measured formation enthalpies by 0.05 eV per atom and volumes by 1.5% on average. Its competing phases and elements may have used one too. Put on one zero, their energies agreed within 0.13 meV per atom in nine of ten, but about one magnetic run in fifty ended in another state."}, "notes": ["A learned potential took the relaxation's first steps, and DFT finished it. No distortion of lower symmetry was looked for, except any that an order of spins or orbitals brings, so the crystal may be unstable against one.", "The values with spin–orbit coupling rest on a further run, with no atom moved. All the others leave it out. In our tests on six compounds, our DFT code and VASP differed by 0.01 eV per atom on average in the coupling's effect on the formation energy.", "The hull is built from a list of measured and predicted phases of these elements, in the same method. Most of those were relaxed by a learned potential and then loosely by DFT, which in a few left the potential's cell as it was.", "In our tests the cohesive energies of 22 transition metals missed by 0.4 eV per atom on average, and a compound carries its elements' errors in proportion.", "The states at the Fermi level are averaged over about 0.1 eV.", "A label such as Ta1 counts that element's sites, in the structure's order.", "The formation energy is relative to bcc Ta, hcp Re and diamond Si."], "structure": {"cell": {"a": 6.974, "b": 11.51, "c": 6.672}, "sites": [["Ta", "4b", 0.25, 0.0031, 0], ["Ta", "4b", 0.25, 0.2143, 0.3782], ["Ta", "4b", 0.25, 0.6957, 0.8836], ["Re", "4a", 0, 0, 0.3375], ["Re", "8c", 0.0334, 0.6269, 0.2151], ["Si", "4b", 0.25, 0.0259, 0.6011], ["Si", "8c", 0.0044, 0.6676, 0.5864]], "relaxed_in": "r²SCAN", "before_relaxation": {"source": "a calculated one from the Materials Project", "space_group": "Ima2", "cell": {"a": 6.95, "b": 11.419, "c": 6.634}, "sites": [["Ta", "4b", 0.25, 0.0025, 0], ["Ta", "4b", 0.25, 0.216, 0.3752], ["Ta", "4b", 0.25, 0.695, 0.883], ["Re", "4a", 0, 0, 0.3369], ["Re", "8c", 0.0348, 0.6273, 0.215], ["Si", "4b", 0.25, 0.0274, 0.6012], ["Si", "8c", 0.0044, 0.6677, 0.5856]]}}, "values": {"formation_energy_eV_per_atom": -0.548, "energy_above_hull_meV_per_atom": 0, "cohesive_energy_eV_per_atom": 7.27, "band_gap_eV": 0.0, "states_at_fermi_level_per_eV_per_atom": 0.27, "unenhanced_sommerfeld_coefficient_mJ_per_K2_per_mol_of_atoms": 0.63, "density_g_per_cm3": 14.71, "volume_Å3_per_atom": 14.88, "magnetic_order": "none", "formation_energy_with_spin_orbit_eV_per_atom": -0.533, "band_gap_with_spin_orbit_eV": 0.0, "states_at_fermi_level_with_spin_orbit_per_eV_per_atom": 0.33, "dimensions_of_bonding": 3, "is_polar": true, "nearest_neighbours_Å": {"Re–Si": 2.42, "Ta–Si": 2.63}, "neighbours": {"Ta1": "5 Si (2 at 2.66 and 3 at 2.67 Å), 6 Re (4 at 2.85 and 2 at 3.09 Å) and 5 Ta at 3.35 to 3.50 Å", "Ta2": "5 Si (3 at 2.63 and 2 at 2.69 Å), 6 Re (2 at 2.90, 2 at 3.03 and 2 at 3.16 Å) and 6 Ta at 3.35 to 3.50 Å", "Ta3": "5 Si (2 at 2.64, 2 at 2.69 and 1 at 2.93 Å), 6 Re (2 at 2.78, 2 at 2.79 and 2 at 2.86 Å) and 6 Ta at 3.43 to 3.62 Å", "Re1": "4 Si (2 at 2.49 and 2 at 2.56 Å), 6 Ta (2 at 2.85, 2 at 2.86 and 2 at 3.03 Å) and 2 Re at 2.92 Å", "Re2": "4 Si at 2.42 to 2.53 Å, 6 Ta at 2.78 to 3.16 Å and 3 Re (1 at 2.92, 1 at 2.96 and 1 at 3.02 Å)", "Si1": "6 Re (2 at 2.42, 2 at 2.44 and 2 at 2.49 Å) and 3 Ta (1 at 2.63, 1 at 2.67 and 1 at 2.93 Å)", "Si2": "3 Re (1 at 2.52, 1 at 2.53 and 1 at 2.56 Å) and 6 Ta at 2.63 to 2.69 Å"}, "shortest_distances_of_other_pairs_Å": {"Si–Si": 3.43}, "lowest_mixture_of_other_formulas": [{"formula": "Re4Si7", "space_group": "Cm", "share_of_atoms": 0.39, "formation_energy_eV_per_atom": -0.421, "structure_is_from": "the Materials Project"}, {"formula": "TaRe", "space_group": "Pm-3m", "share_of_atoms": 0.383, "formation_energy_eV_per_atom": -0.508, "structure_is_by_analogy": true}, {"formula": "Ta5Si3", "space_group": "I4/mcm", "share_of_atoms": 0.227, "formation_energy_eV_per_atom": -0.669, "structure_is_from": "the Materials Project"}], "energy_above_that_mixture_meV_per_atom": -38}, "measured": ["The measured Debye temperature is 338 K, from the heat capacity, on a polycrystal (Sajilesh and Singh, arXiv:2012.12596, 2020).", "The measured electron–phonon coupling is 0.63, by McMillan's formula from the critical temperature, on a polycrystal (Sajilesh and Singh, arXiv:2012.12596, 2020).", "The measured superconducting critical temperature is 5.5 K, by magnetic susceptibility, on a polycrystal (Shang et al., arXiv:2305.17381, 2023).", "The measured Sommerfeld coefficient is 5.38 mJ/K² per mole of formula units, below 15 K, from the heat capacity, on a polycrystal (Sajilesh and Singh, arXiv:2012.12596, 2020).", "Measured: Sommerfeld coefficient 1.79 mJ/(K² mol of atoms) (below 15 K, from the heat capacity, on a polycrystal)."], "notes_on_the_results": {"notes": ["Another structure of this formula, one from the Materials Project in space group P-62m, lies 22 meV per atom above the crystal.", "The relaxed crystal is itself among the listed phases, one from the Materials Project, and the Materials Project or the COD lists a sample in its space group.", "No lower state came from starting with parallel or opposed spins.", "It has no gap, as the valence and conduction bands overlap, by at least 0.69 eV.", "With spin–orbit coupling it has no gap, as the valence and conduction bands overlap by at least 0.60 eV. Without it there is none, as they overlap by at least 0.69 eV. The two overlaps come from different k-points, so a change in them needn't all be the coupling's."]}, "run_times": {"relaxation_and_ground_state": ["Our DFT code, r²SCAN single point, 2 runs (18 atoms): 21 s (128 k-points, light settings) and 34 s (32 k-points, spin-polarised) on 4 vCPUs (AMD EPYC).", "Our DFT code, r²SCAN single point, 9 runs: from 18 s (18 atoms, 128 k-points, spin-polarised, light settings) to 50 s (36 atoms, 64 k-points, spin-polarised, light settings) on 16 vCPUs (AMD EPYC), summing to 4.0 min.", "Our DFT code, r²SCAN relaxation (18 atoms, 144 k-points, 7 steps): 30 s on 16 vCPUs (AMD EPYC).", "Our DFT code, r²SCAN single point with band energies, 4 runs (18 atoms, 180 k-points): from 13 s (bands at 15 k-points) to 68 s (bands at 542 k-points) on 16 vCPUs (AMD EPYC), summing to 2.1 min.", "Our DFT code, r²SCAN single point with density of states (18 atoms, 75 k-points, 600-point k-mesh for the density of states): 19 s on 16 vCPUs (AMD EPYC).", "Our DFT code, r²SCAN+SOC single point with density of states (18 atoms, 75 k-points, 600-point k-mesh for the density of states): 82 s on 16 vCPUs (AMD EPYC).", "Our DFT code, r²SCAN+SOC single point with band energies (18 atoms, 75 k-points, bands at 12 k-points): 42 s on 16 vCPUs (AMD EPYC).", "Together these used 2.5 vCPU-hours."]}}